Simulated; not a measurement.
{"formula": "Sn2O(SO4)", "space_group": "P-42_1c", "property": "point defect", "of": {"defect": "interstitial O"}, "method": {"name": "HSE06 supercell at one k-point, with the atoms held where r²SCAN left them after a search in PBEsol, and corrected for its size", "program": "VASP 6.6.1, with our DFT code for the band gap and the permittivities, and pydefect 0.10.1 for the correction"}, "notes": ["Charges from 0 to −2 were calculated, in a supercell of 128 atoms whose images lie 14.2 Å apart. There, at one mean-value k-point, away from Γ, VASP relaxed nine defect structures with PBEsol, and then, with r²SCAN, the best at each charge that the defect held. A relaxation stops, often at its first step in the second functional, once it is predicted to gain under 4 meV more in the first or 8 meV in the second, and that gain is counted. One that runs out of steps may have up to 50 meV left. The size correction (after Kumagai and Oba) uses a static permittivity of 15.7 to 17.3 by axis.", "Only its likeliest places were calculated, so a lower one may have been missed. Only the nearest neighbours are listed, so longer bonds may be left out.", "The remaining notes are on the crystal's structure and ground state.", "The gap in r²SCAN is typically 20 to 30% too narrow, by our tests."], "caution": "Some of these results are doubtful; see the notes after them.", "structure": {"cell": {"a": 10.979, "c": 8.974}, "sites": [["Sn", "8e", 0.005, 0.1618, 0.1337], ["Sn", "8e", 0.0154, 0.2896, 0.757], ["S", "8e", 0.2072, 0.7925, 0.5078], ["O", "8e", 0.0169, 0.1266, 0.8881], ["O", "8e", 0.102, 0.8322, 0.5989], ["O", "8e", 0.1521, 0.321, 0.438], ["O", "8e", 0.1583, 0.7151, 0.0055], ["O", "8e", 0.1653, 0.1871, 0.65]], "relaxed_in": "r²SCAN", "starting_structure": "a calculated one from the Materials Project"}, "values": {"host_band_gap_eV": 4.59, "stable_charges": null, "transition_levels": [{"charges": "0/-2", "above_valence_band_eV": 2.38, "below_conduction_band_eV": 2.22}]}, "ground_state": {"method": "r²SCAN", "program": "our DFT code", "energy_above_hull_meV_per_atom": 164, "magnetic_order": "none"}, "notes_on_the_results": {"notes": ["VASP then ran HSE06 on three of the defect's structures and on the perfect cell, with the atoms held. Those are the states that were stable in r²SCAN or might become so, and the hybrid hasn't tested any other charge. The valence-band top is the perfect cell's highest level, moved by r²SCAN's step from its k-point to the true top, and the gap of 4.6 eV is HSE06's by our DFT code. These values leave out spin–orbit coupling, which narrows the ground state's gap by 0.02 eV.", "The study in r²SCAN has these doubts. A separate search, for the crystal's doping limits, found this defect lower, with a formation energy at the valence-band top of 9.89 eV at a charge of −3. So which charges are stable isn't settled, nor is any level or energy that this undercuts. The hybrid ran only on its structures, so a level beside a charge of −3 isn't settled here either.", "As the Fermi level rises through the gap, the defect's charge seems to go from 0 to −2. (0/−2) lies 2.38 eV above the valence-band top and 2.22 eV below the conduction-band bottom. It takes more than one electron at once (negative U), and there the charge −1 lies 0.12 eV higher. No positive state was found to be stable in the gap.", "Counting from the valence-band top, the study from r²SCAN's energies, in the same gap, has (0/−2) at 2.37 eV.", "At a charge of −2, it has 3 Sn at 2.17 Å. At a charge of 0, it has 2 Sn at 1.94 to 2.13 Å, and one Sn atom has moved 1.3 Å towards it.", "No run was made at a positive charge, since the search stops where PBEsol shows no level of the defect's own for more holes, so such a state isn't ruled out.", "HSE06 often makes so wide a gap too narrow, by a few tenths of an eV or, in the widest, by over 2 eV, so levels may lie further from one edge or both than is given, and one just inside the true gap may be missed.", "The remaining notes are on the crystal's structure and ground state.", "Learned potentials relaxed some other structures of this formula and put them higher, and DFT didn't calculate them, so one may still be lower."], "on_the_method": {"known_error": "This sort of defect wasn't checked systematically, but donors' levels deeper than 0.1 eV were 0.3 eV from measured ones on average, and anion vacancies' 0.5 eV."}}, "run_times": {"this_property": ["Our DFT code, r²SCAN single point, 2 runs (64 atoms): 30 s (3×3×3 k-mesh) and 2.2 min (54 k-points) on 4 vCPUs (Intel Xeon).", "Our DFT code, HSE06 single point (64 atoms, 4 k-points): 5.3 min on 32 vCPUs (Intel Xeon).", "Our DFT code, r²SCAN single point with band energies (64 atoms, 16 k-points, bands at 4 k-points): 25 s on 16 vCPUs (Intel Xeon).", "Our DFT code, r²SCAN DFPT Γ-point phonons, permittivity and Born charges with their ground state (64 atoms, 3×3×3 k-mesh, further k-points of its own for the field's response): 9.2 min on 16 vCPUs (AMD EPYC).", "pydefect, finite-size charge corrections, 8 runs: 2 to 3 s each on 4 vCPUs, summing to 17 s.", "Its runs, timed or not, include those on the perfect crystal, and the semilocal search for the defect's structures."]}}